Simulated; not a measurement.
{"formula": "Y2Zr2O7", "space_group": "P2_1", "property": "refractive index and optical absorption", "method": {"name": "r²SCAN by independent particles, moved to HSE06's gap, without excitons, local fields, phonons or spin–orbit coupling", "program": "dft", "known_error": "In our tests on 54 crystals with direct gaps over 1.2 eV, it missed the refractive index measured below the gap by 3% on average, while Abbe numbers were about a quarter too high, and absorption near the edge was often only half the measured."}, "notes": ["Coordinates of k are in the reciprocal axes of the conventional cell.", "The remaining notes are on the crystal's structure and ground state.", "The gap in r²SCAN is typically 20 to 30% too narrow, by our tests."], "caution": "The crystal's structure or ground state is in some doubt; see the notes after the results.", "structure": {"cell": {"a": 7.796, "b": 5.495, "c": 13.676, "beta": 98.46}, "sites": [["Y", "2a", 0.1366, 0, 0.0598], ["Y", "2a", 0.2391, 0.4514, 0.4284], ["Y", "2a", 0.2865, 0.9176, 0.6333], ["Y", "2a", 0.3617, 0.4366, 0.8971], ["Zr", "2a", 0.0262, 0.4363, 0.619], ["Zr", "2a", 0.0742, 0.9402, 0.8196], ["Zr", "2a", 0.4105, 0.4514, 0.1727], ["Zr", "2a", 0.4674, 0.9383, 0.3727], ["O", "2a", 0.0061, 0.5957, 0.3252], ["O", "2a", 0.0728, 0.7252, 0.5219], ["O", "2a", 0.0778, 0.225, 0.9168], ["O", "2a", 0.1369, 0.641, 0.7295], ["O", "2a", 0.154, 0.7196, 0.9342], ["O", "2a", 0.1698, 0.3092, 0.1741], ["O", "2a", 0.223, 0.0561, 0.3845], ["O", "2a", 0.2718, 0.3111, 0.586], ["O", "2a", 0.323, 0.0773, 0.7978], ["O", "2a", 0.3649, 0.7858, 0.1245], ["O", "2a", 0.416, 0.5885, 0.3269], ["O", "2a", 0.424, 0.2525, 0.0475], ["O", "2a", 0.4423, 0.7196, 0.5245], ["O", "2a", 0.474, 0.6479, 0.735]], "relaxed_in": "r²SCAN", "starting_structure": "a calculated one from the Materials Project"}, "values": {"refractive_index_at_long_wavelengths": 2.01, "electronic_permittivity": 4.02, "refractive_index_at_589_nm": 2.04, "refractive_index_at_589_nm_by_polarisation": {"at 36° from a": 2.02, "at 44° from c": 2.02, "along b": 2.08}, "birefringence_at_long_wavelengths": 0.053, "birefringence_at_589_nm": 0.057, "abbe_number": 42, "onset_of_direct_absorption_at_1_per_μm_eV": 5.95, "onset_above_band_gap_eV": 0.15, "onset_of_direct_absorption_at_10_per_μm_eV": 6.29, "direct_absorption_at_589_nm_per_μm": 0, "efficiency_of_an_ideal_solar_cell_0.5_μm_thick_by_direct_absorption_percent": 0.0}, "ground_state": {"method": "r²SCAN", "program": "dft", "energy_above_hull_meV_per_atom": 71, "magnetic_order": "none"}, "notes_on_the_results": {"notes": ["Every transition is moved up by 1.06 eV, which makes the least direct gap 5.86 eV, as in HSE06. The band gap in HSE06 is 5.80 eV, and without phonons nothing is absorbed between the two.", "The transition across r²SCAN's least direct gap, at a point near k = (0, 0.39, 0.11), is weak: its Kane energy 2|p|²/m is 0.03 eV, as a mean over polarisations. That is summed over the 2 transitions within about 0.03 eV of the lowest. The first transition at that point whose mean Kane energy is 1 eV or more lies 1.03 eV higher.", "The polarisations' onsets lie close together: their spread, from where one reaches 1 per μm to where all do, is 0.07 eV.", "Up to 13 eV, the mean ε₂, smoothed by 0.1 eV, has a peak of 5.9 at 9.7 eV.", "The onsets share the error of HSE06's gap. In our tests on crystals other than halides to which it gave 4 to 6 eV, HSE06 missed 14 measured band gaps by 0.4 eV on average, nearly always too narrow, and 28 edges of absorption by as much, either way.", "The remaining notes are on the crystal's structure and ground state.", "Another structure of this formula, one from the Materials Project in space group Fd-3m, lies 16 meV per atom below the crystal."]}, "run_times": {"this_property": ["HSE06 single point with band energies (44 atoms, 12 k-points, bands at 11 k-points): 94 s on 16 vCPUs (AMD EPYC).", "r²SCAN single point with independent-particle optics (44 atoms, 36 k-points, 18-point k-mesh for the optics, 382 bands, k·p interpolation between the k-points): 1.7 min on 16 vCPUs (AMD EPYC).", "r²SCAN single point with independent-particle optics (44 atoms, 36 k-points, 1 k-point for the optics, 161 empty bands): 52 s on 16 vCPUs (AMD EPYC).", "Together these used 66 vCPU-minutes."]}}